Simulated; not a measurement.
{"material": "amorphous SiO₂/largely crystalline HfO₂ with an oxide layer of Te", "family": "dipole layers between amorphous silica and largely crystalline hafnia", "design": {"dopant": "Te", "codopant": null, "share": 50}, "added_cations_1e14_per_cm2": {"Te": 7.26}, "method": "Learned potentials made this structure. NEP89 quenched the two films, and PET-MAD relaxed them, and then, with every mass set to 25 u, melted the middle of the stack at 5000 K, held it at 3200 K for 4.5 ps, cooled it to 1400 K in 9 ps and then to 100 K, and relaxed it. r²SCAN at 500 eV (PAW, Γ point, dipole correction) then relaxed it for up to 12 steps, towards 0.12 eV/Å. Atoms tagged 0 stayed where the potentials put them, and those tagged 2 moved as one body. The undoped stacks' and crystalline oxides' values were calculated beforehand in the DFT code, with the same PAW files. A threshold shift is the vacuum step of a blank, which is the same stack with a layer of HfO₂, less this stack's.", "check_against_measurements": "This method missed its check: for six elements, differences between mean shifts were 0.32 V off, where 0.25 was allowed and predicting no change gives 0.44. That supports a large change's direction, and not its size. The other quantities are unchecked. No measured shift was compared for Te.", "limits": "There is no silicon channel, gate metal or fixed charge, and the layer was put at the interface by hand. The potentials have no explicit long-range electrostatics. PET-MAD's energies favour large dipoles more than r²SCAN's do, so it probably exaggerates differences between layers. The slab's free faces can set its gap. The melt's height is fixed by an assumed volume for each oxide, which the added thickness mostly repeats.", "note": "This is one small glass. Its step scatters from glass to glass by 0.6 to 1.2 V, depending on the layer, so only the mean of many is a prediction. A state's shares are as the DFT code divides it among the atoms, and another division would give other shares.", "zero_of_the_shifts": "The blank only adds HfO₂ to HfO₂, which should shift nothing, yet its vacuum step lies 0.26 ± 0.05 V from that of the stack with no layer, for an unknown cause. So the zero of these shifts is unsure by about that much, and those from the blank were mostly more negative than the measured ones.", "threshold_shift_of_all_cells_V": {"mean": -0.907, "standard_error": 0.072, "cells": 128, "mean_from_the_stack_with_no_layer": -0.642}, "r2SCAN": {"vacuum_step_hafnia_less_silica_eV": -1.141, "slab_gap_eV": 3.074, "highest_filled_state_shares": {"O": 0.79, "Si": 0.0, "Hf": 0.03, "Te": 0.18}, "lowest_empty_state_shares": {"O": 0.43, "Si": 0.0, "Hf": 0.06, "Te": 0.51}, "threshold_shift_V": -0.536, "largest_force_left_eV_per_angstrom": 0.08, "dopants": {"Te": {"effective_coordination_number": 3.35, "oxygen_bond_angstrom": 1.933, "share_of_its_oxygens_on_Si": 0.21, "share_of_its_oxygens_on_Hf": 0.67}}, "Si_O_Si_bridges": 46, "oxygens_on_one_Si": 5, "O_O_bonds": 0}, "structure_from_the_learned_potentials": {"cell_angstrom": [10.5, 10.5, 30.0], "elements": "O O O O Si O O Si Si Si O O Si O O O O Si Si O O O O O Si Si O Si O O O O O Si Si Si O Si Si Si Si O O O O O O Si O O O O O O O O O O Si Si Si O O Si O O Si O O O Si O O O Hf O O Hf O O O Hf O O Hf O Hf Hf O O O O Hf Hf Hf O O O Hf Hf O O O O O O O Hf Hf Hf Hf O O Hf Hf O O O O Hf O O Hf Hf O Hf O Hf O O O Hf O O O O O O Hf O O O O O Te Te O O O Te O Te Te Te Te O O O O Te O O O O O O O O", "tags": "010010111110011101101110100110101000000001110010011010100001000001101110212112121222212221121112211222222211111112221111121121121212121222221211111111111111111111111111", "positions_angstrom": [[6.782, 2.084, 7.448], [9.573, 8.315, 10.491], [2.41, 1.189, 8.246], [6.141, 0.869, 5.209], [0.116, 5.854, 12.34], [6.708, 7.78, 6.477], [5.609, 7.159, 12.23], [10.489, 0.875, 11.427], [9.802, 5.111, 9.667], [6.546, 8.566, 12.14], [2.355, 9.368, 20.754], [4.824, 8.987, 5.33], [7.979, 6.825, 6.895], [5.322, 1.997, 12.214], [5.036, 5.985, 9.793], [0.456, 5.713, 10.715], [10.348, 5.186, 8.13], [2.498, 0.41, 9.675], [8.289, 7.559, 9.804], [9.706, 1.882, 7.851], [1.419, 1.061, 10.713], [8.125, 8.667, 12.674], [8.468, 5.948, 10.071], [5.014, 4.557, 7.646], [5.315, 0.81, 11.104], [10.426, 5.354, 6.515], [1.465, 5.712, 6.063], [9.154, 3.386, 11.894], [2.149, 9.372, 9.287], [2.702, 5.34, 8.341], [9.454, 3.638, 10.29], [10.083, 3.88, 5.959], [10.219, 2.21, 12.318], [9.359, 0.531, 8.685], [7.016, 2.098, 5.836], [4.957, 0.007, 5.937], [5.346, 5.989, 5.387], [6.513, 0.741, 8.306], [1.21, 9.049, 7.969], [5.143, 7.518, 5.997], [9.977, 2.309, 6.305], [6.978, 8.159, 10.481], [10.419, 10.023, 12.329], [9.409, 4.811, 12.651], [9.336, 6.486, 6.02], [7.905, 10.429, 8.324], [3.839, 0.538, 10.518], [2.366, 6.455, 7.214], [0.948, 1.643, 5.97], [5.834, 9.975, 11.79], [6.181, 1.215, 9.803], [7.331, 5.355, 7.084], [1.426, 5.228, 13.043], [8.602, 1.874, 5.496], [3.803, 3.7, 10.035], [1.222, 7.476, 7.759], [6.362, 3.542, 5.436], [3.753, 7.246, 6.86], [2.174, 0.802, 6.65], [5.081, 5.884, 11.415], [5.979, 4.816, 6.365], [10.334, 9.829, 8.244], [5.356, 10.391, 7.534], [4.13, 4.898, 8.962], [1.809, 9.721, 6.622], [3.184, 3.368, 13.187], [6.199, 3.235, 12.8], [3.577, 0.885, 5.829], [9.364, 0.802, 10.273], [5.85, 4.596, 11.994], [9.614, 8.626, 12.082], [8.545, 7.534, 8.215], [7.628, 5.543, 22.965], [2.402, 6.878, 20.971], [2.376, 6.662, 23.261], [7.524, 4.38, 19.097], [5.808, 1.59, 21.132], [9.378, 1.41, 23.263], [9.38, 9.46, 20.676], [7.625, 8.069, 22.773], [7.616, 6.844, 19.161], [4.126, 4.078, 24.361], [4.118, 2.822, 22.778], [5.876, 8.034, 24.724], [2.375, 1.413, 23.263], [5.893, 4.154, 20.929], [5.878, 6.66, 23.256], [4.125, 9.327, 24.359], [2.378, 5.228, 24.791], [0.997, 4.762, 20.076], [6.071, 3.536, 14.406], [0.623, 8.068, 22.775], [7.668, 8.24, 20.617], [0.666, 3.237, 17.253], [4.23, 2.888, 20.627], [5.879, 5.226, 24.785], [0.624, 2.819, 22.78], [5.866, 6.889, 21.09], [4.056, 8.479, 17.219], [5.877, 1.411, 23.261], [9.377, 2.783, 24.733], [2.374, 8.035, 24.731], [5.876, 10.475, 24.788], [2.377, 10.477, 24.789], [4.126, 0.296, 22.969], [7.626, 2.819, 22.777], [3.485, 5.726, 11.806], [9.266, 5.535, 19.414], [7.578, 3.027, 20.655], [9.391, 0.505, 19.255], [4.116, 8.401, 20.563], [0.216, 7.148, 19.003], [9.058, 0.701, 17.157], [0.626, 9.324, 24.36], [7.627, 9.323, 24.358], [9.377, 10.473, 24.79], [10.378, 7.371, 12.801], [2.378, 2.11, 21.055], [4.435, 7.144, 18.864], [0.526, 2.925, 20.738], [9.356, 6.904, 21.15], [7.627, 0.294, 22.971], [5.842, 0.483, 19.243], [5.891, 5.604, 19.451], [9.375, 8.032, 24.727], [0.668, 8.367, 20.66], [1.413, 1.385, 16.665], [7.628, 4.077, 24.358], [9.284, 4.12, 20.88], [9.375, 5.226, 24.787], [7.632, 1.548, 19.291], [0.627, 4.075, 24.364], [5.97, 9.437, 20.695], [5.875, 2.786, 24.729], [2.272, 4.133, 17.804], [0.627, 0.292, 22.97], [0.628, 5.541, 22.971], [2.375, 2.786, 24.735], [9.378, 6.66, 23.258], [4.118, 8.071, 22.775], [9.445, 1.589, 21.13], [4.125, 5.545, 22.97], [5.463, 4.887, 17.135], [9.934, 4.708, 17.708], [2.36, 5.694, 19.112], [2.489, 4.113, 11.529], [1.074, 3.67, 15.231], [7.72, 2.864, 12.362], [3.471, 10.058, 16.088], [5.916, 7.251, 14.972], [6.176, 0.469, 17.109], [5.532, 3.205, 16.362], [7.694, 9.944, 16.749], [2.678, 4.454, 14.778], [1.968, 0.317, 15.282], [3.858, 4.75, 19.839], [6.059, 8.799, 13.925], [2.137, 7.811, 17.254], [6.093, 8.213, 16.65], [0.333, 8.299, 17.267], [0.45, 9.64, 18.609], [3.736, 3.037, 15.72], [7.748, 9.524, 18.671], [0.176, 2.103, 18.927], [4.726, 2.11, 18.86], [4.103, 7.19, 15.422], [0.689, 9.439, 15.604], [4.282, 9.676, 18.826]]}, "structure_after_r2SCAN": {"cell_angstrom": [10.5, 10.5, 30.0], "elements": "O O O O Si O O Si Si Si O O Si O O O O Si Si O O O O O Si Si O Si O O O O O Si Si Si O Si Si Si Si O O O O O O Si O O O O O O O O O O Si Si Si O O Si O O Si O O O Si O O O Hf O O Hf O O O Hf O O Hf O Hf Hf O O O O Hf Hf Hf O O O Hf Hf O O O O O O O Hf Hf Hf Hf O O Hf Hf O O O O Hf O O Hf Hf O Hf O Hf O O O Hf O O O O O O Hf O O O O O Te Te O O O Te O Te Te Te Te O O O O Te O O O O O O O O", "tags": "010010111110011101101110100110101000000001110010011010100001000001101110212112121222212221121112211222222211111112221111121121121212121222221211111111111111111111111111", "positions_angstrom": [[6.782, 2.084, 7.448], [9.64, 8.28, 10.459], [2.41, 1.189, 8.246], [6.141, 0.869, 5.209], [0.171, 5.82, 12.333], [6.708, 7.78, 6.477], [5.764, 7.048, 12.164], [10.528, 0.867, 11.401], [9.826, 5.101, 9.672], [6.625, 8.535, 12.101], [2.278, 8.84, 20.199], [4.824, 8.987, 5.33], [7.979, 6.825, 6.895], [5.38, 1.896, 12.202], [5.069, 5.994, 9.748], [0.473, 5.716, 10.699], [10.348, 5.186, 8.13], [2.51, 0.401, 9.665], [8.338, 7.54, 9.8], [9.706, 1.882, 7.851], [1.441, 1.08, 10.676], [8.201, 8.778, 12.602], [8.484, 5.932, 10.071], [5.014, 4.557, 7.646], [5.323, 0.728, 11.095], [10.426, 5.354, 6.515], [1.465, 5.712, 6.063], [9.2, 3.358, 11.876], [2.153, 9.365, 9.278], [2.702, 5.34, 8.341], [9.492, 3.62, 10.276], [10.083, 3.88, 5.959], [10.246, 2.174, 12.31], [9.359, 0.531, 8.685], [7.016, 2.098, 5.836], [4.957, 0.007, 5.937], [5.346, 5.989, 5.387], [6.513, 0.741, 8.306], [1.21, 9.049, 7.969], [5.143, 7.518, 5.997], [9.977, 2.309, 6.305], [7.037, 8.177, 10.456], [10.536, 9.992, 12.277], [9.451, 4.776, 12.644], [9.336, 6.486, 6.02], [7.905, 10.429, 8.324], [3.851, 0.487, 10.503], [2.366, 6.455, 7.214], [0.948, 1.643, 5.97], [5.785, 9.882, 11.805], [6.196, 1.164, 9.813], [7.331, 5.355, 7.084], [1.484, 5.229, 13.03], [8.602, 1.874, 5.496], [3.836, 3.714, 10.032], [1.222, 7.476, 7.759], [6.362, 3.542, 5.436], [3.753, 7.246, 6.86], [2.174, 0.802, 6.65], [5.124, 5.81, 11.354], [5.979, 4.816, 6.365], [10.334, 9.829, 8.244], [5.356, 10.391, 7.534], [4.13, 4.898, 8.962], [1.809, 9.721, 6.622], [3.344, 3.297, 13.074], [6.24, 3.155, 12.726], [3.577, 0.885, 5.829], [9.378, 0.778, 10.274], [5.897, 4.522, 11.93], [9.692, 8.616, 12.044], [8.545, 7.534, 8.215], [7.564, 5.039, 22.374], [2.296, 6.334, 20.358], [2.312, 6.158, 22.67], [7.448, 3.884, 18.509], [5.728, 1.098, 20.53], [9.314, 0.906, 22.671], [9.313, 8.985, 20.123], [7.562, 7.565, 22.181], [7.553, 6.351, 18.599], [4.062, 3.574, 23.77], [4.054, 2.318, 22.187], [5.812, 7.53, 24.133], [2.312, 0.909, 22.672], [5.819, 3.676, 20.354], [5.814, 6.156, 22.665], [4.061, 8.823, 23.768], [2.315, 4.724, 24.2], [0.927, 4.232, 19.359], [6.122, 3.424, 14.329], [0.559, 7.564, 22.184], [7.607, 7.752, 20.045], [0.525, 2.721, 16.669], [4.172, 2.407, 20.039], [5.815, 4.722, 24.194], [0.56, 2.315, 22.189], [5.797, 6.434, 20.524], [4.029, 8.066, 16.683], [5.813, 0.907, 22.67], [9.313, 2.279, 24.142], [2.31, 7.531, 24.14], [5.812, 9.971, 24.197], [2.313, 9.973, 24.198], [4.062, -0.208, 22.378], [7.562, 2.315, 22.186], [3.55, 5.728, 11.79], [9.198, 5.041, 18.795], [7.518, 2.556, 20.078], [9.329, 0.023, 18.679], [4.081, 7.959, 20.016], [0.153, 6.655, 18.383], [8.987, 0.191, 16.59], [0.562, 8.82, 23.769], [7.563, 8.819, 23.767], [9.313, 9.969, 24.198], [10.367, 7.333, 12.789], [2.323, 1.635, 20.445], [4.325, 6.703, 18.361], [0.461, 2.443, 20.156], [9.314, 6.419, 20.548], [7.563, -0.21, 22.38], [5.828, -0.015, 18.673], [5.82, 5.126, 18.883], [9.312, 7.528, 24.136], [0.559, 7.882, 20.065], [1.412, 0.871, 16.249], [7.564, 3.573, 23.766], [9.228, 3.646, 20.28], [9.312, 4.722, 24.196], [7.588, 1.091, 18.71], [0.563, 3.571, 23.773], [5.93, 8.974, 20.144], [5.811, 2.282, 24.138], [2.172, 3.722, 17.03], [0.563, -0.212, 22.379], [0.565, 5.037, 22.38], [2.311, 2.282, 24.143], [9.314, 6.156, 22.667], [4.054, 7.567, 22.184], [9.388, 1.108, 20.545], [4.062, 5.041, 22.379], [5.29, 4.448, 16.852], [9.789, 4.195, 17.071], [2.311, 5.297, 18.591], [2.518, 4.134, 11.59], [1.169, 3.069, 14.726], [7.765, 2.807, 12.298], [3.479, 9.631, 15.554], [5.978, 6.832, 14.584], [6.122, -0.058, 16.532], [5.644, 2.742, 16.183], [7.636, 9.413, 16.192], [2.797, 3.956, 14.915], [1.986, -0.069, 14.796], [3.738, 4.254, 19.281], [6.208, 8.565, 13.872], [2.128, 7.382, 16.73], [6.098, 7.651, 16.342], [0.329, 7.853, 16.666], [0.375, 9.144, 18.053], [3.9, 2.413, 15.457], [7.668, 9.07, 18.145], [0.109, 1.613, 18.359], [4.784, 1.722, 18.226], [4.154, 6.803, 14.901], [0.728, 9.031, 15.086], [4.216, 9.259, 18.306]]}, "run_times": ["melt and quench of 2 cells with the learned potential PET-MAD, 64 runs (168 atoms): 2,813 to 6,024 s each on 4 vCPUs (AMD EPYC, Intel Xeon).", "r²SCAN relaxation, 128 runs (168 atoms): 122 to 810 s each on 16 vCPUs (AMD EPYC, Intel Xeon).", "HSE06 single point, 4 runs (168 atoms): 427 to 714 s each on 16 vCPUs (AMD EPYC, Intel Xeon)."]}